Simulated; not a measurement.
{"formula": "La3Sb2Te", "space_group": "P-3m1", "property": "plasma frequency and Fermi velocity", "method": {"name": "r²SCAN+rVV10", "program": "The DFT code and BoltzTraP2 26.3.1", "known_error": "In our tests on 28 metals, its plasma frequencies missed the measured ones by 13% in the median and were mostly too high, most of all in the magnets Fe and FeSn, at 1.7 and 2.6 times the measured."}, "notes": ["BoltzTraP2 interpolated the bands from 303 irreducible k-points. The sums over the Fermi surface are at 300 K, without spin–orbit coupling. The plasma frequency is Drude's, unscreened. All electrons are taken to have one mean free path λ, which isn't calculated. Correlations that make electrons heavier are left out."], "caution": "The crystal's structure or ground state is in some doubt; see the notes after the results.", "structure": {"cell": {"a": 4.602, "c": 11.283}, "sites": [["La", "1a", 0, 0, 0], ["La", "2d", "1/3", "2/3", 0.3262], ["Sb", "2d", "1/3", "2/3", 0.8325], ["Te", "1b", 0, 0, 0.5]], "relaxed_in": "r²SCAN+rVV10", "starting_structure": "a calculated one from the Open Quantum Materials Database"}, "values": {"plasma_frequency_eV": 3.34, "rms_fermi_velocity_1e5_m_per_s": 6.45, "resistivity_times_mean_free_path_1e-16_ohm_m2": 29.1, "lowest_plasma_frequency_eV": 3.09, "highest_plasma_frequency_eV": 3.45, "resistivity_times_mean_free_path_along_best_axis_1e-16_ohm_m2": 27.4, "resistivity_times_mean_free_path_along_worst_axis_1e-16_ohm_m2": 33.3}, "ground_state": {"method": "r²SCAN+rVV10", "program": "dft", "energy_above_hull_meV_per_atom": 7, "magnetic_order": "none"}, "notes_on_the_results": {"notes": ["The plasma frequency is 3.45 eV in the ab plane and 3.09 along c, with a root mean square of 3.34. On their own k-mesh, these sums have 0.35 states per eV and atom at the Fermi level.", "The resistivity times λ is 27.4 × 10⁻¹⁶ Ω m² in the ab plane and 33.3 along c, with a harmonic mean of 29.1.", "The remaining notes are on the crystal's structure and ground state.", "The crystal lies 7 meV per atom above another structure of this formula, one from Alexandria in space group Immm."]}, "run_times": {"this_property": ["r²SCAN+rVV10 single point with band energies (6 atoms, 243 k-points, bands at 50 k-points): 12 s on 4 vCPUs (AMD EPYC).", "r²SCAN+rVV10 single point with band energies, 4 runs (6 atoms, 243 k-points): from 7 s (bands at 119 k-points) to 14 s (bands at 320 k-points) on 16 vCPUs (AMD EPYC), summing to 40 s.", "BoltzTraP2, band interpolation and Boltzmann transport, 3 runs (6 atoms, 2 bands): from 3 s (119 irreducible k-points) to 4 s (303 irreducible k-points) on 4 vCPUs (AMD EPYC), summing to 11 s.", "Together these used 12 vCPU-minutes."]}}